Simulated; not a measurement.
{"formula": "Lu2Ti2O7", "space_group": "Fd-3m", "property": "Seebeck coefficient against doping and temperature", "of": {"carriers": "holes"}, "method": {"name": "Boltzmann equation at a constant relaxation time, on r²SCAN's bands with spin–orbit coupling", "program": "The DFT code and BoltzTraP2 26.3.1"}, "notes": ["r²SCAN puts lutetium's filled 4f level too high, which may make the holes too heavy. In our tests on 66 wide-gap oxides of Lu, their conductivity mass in r²SCAN was typically 1.5 times that on HSE06's bands, and in 20 it was over twice that.", "BoltzTraP2 interpolated the bands from 61 k-points that symmetry leaves distinct, and misses further points near the edges by about 2 meV.", "Each mass is that of one parabolic band with as many holes and the same conductivity or Seebeck coefficient.", "While one sign of carrier conducts, the coefficient depends on how the relaxation time changes with energy, and not on its length. The second set of values has scattering in proportion to the density of states, which in doped crystals missed measurements by more, nearly always falling short, and sometimes had the wrong sign.", "Doping only moves the Fermi level in the static crystal's bands, which is crude at 10²¹ per cm³. Phonon drag and polarons are left out, and whether the crystal can be so doped or so heated isn't calculated.", "The remaining notes are on the crystal's structure and ground state.", "A real form can lie above another if it is made at high pressure or temperature. DFT can also misrank two forms, as r²SCAN puts rutile above anatase, and hcp Co above bcc.", "In a wide-gap oxide of Ti, V, Nb, Ta, Mo or W, the gap in r²SCAN is typically 0 to 15% below the measured edge of absorption, by our tests."], "caution": "Some of these results are doubtful; see the notes after them.", "values": {"net_doping_per_cm3": [1e+18, 1e+19, 1e+20, 1e+21], "seebeck_coefficient_microvolt_per_K": {"300 K": [697, 499, 304, 128], "600 K": [778, 580, 382, 189], "900 K": [812, 613, 415, 217]}, "seebeck_coefficient_with_scattering_by_density_of_states_microvolt_per_K": {"300 K": [635, 437, 243, 74], "600 K": [725, 527, 329, 142], "900 K": [781, 583, 385, 194]}, "conductivity_over_relaxation_time_1e18_per_ohm_m_s": {"300 K": [0.02, 0.2, 2.0, 18], "600 K": [0.015, 0.15, 1.5, 14], "900 K": [0.012, 0.12, 1.1, 11]}, "fermi_level_below_the_valence_band_top_eV": {"300 K": [-0.15, -0.09, -0.02, 0.06], "600 K": [-0.35, -0.23, -0.11, 0.02], "900 K": [-0.58, -0.41, -0.23, -0.04]}, "conductivity_mass_in_electron_masses": {"300 K": [1.4, 1.4, 1.4, 1.6], "600 K": [1.9, 1.9, 1.9, 2.0], "900 K": [2.4, 2.4, 2.5, 2.6]}, "seebeck_mass_in_electron_masses": {"300 K": [4.8, 4.8, 4.9, 4.9], "600 K": [4.5, 4.5, 4.5, 4.3], "900 K": [3.9, 3.9, 3.9, 3.7]}, "highest_power_factor_over_relaxation_time_1e10_W_per_m_K2_s": {"300 K": 30, "600 K": 49, "900 K": 50}, "doping_at_that_power_factor_per_cm3": {"300 K": 7e+20, "600 K": 1e+21, "900 K": 1e+21}, "seebeck_coefficient_at_that_power_factor_microvolt_per_K": {"300 K": 149, "600 K": 189, "900 K": 217}, "gap_of_these_bands_eV": 3.06}, "structure": {"origin_choice": 2, "cell": {"a": 9.999}, "sites": [["Lu", "16c", 0, 0, 0], ["Ti", "16d", 0.5, 0.5, 0.5], ["O", "8a", 0.125, 0.125, 0.125], ["O", "48f", 0.4179, 0.125, 0.125]], "relaxed_in": "r²SCAN", "starting_structure": "a calculated one from the Materials Project"}, "ground_state": {"method": "r²SCAN", "program": "dft", "energy_above_hull_meV_per_atom": 19, "magnetic_order": "none"}, "notes_on_the_results": {"notes": ["The bands have a gap of 3.06 eV, against a gap of 3.07 eV without spin–orbit coupling.", "Within 0.3 eV of their top, the valence bands have maxima at X (3 valleys, shared by 2 bands), at Γ (one valley, shared by 2 bands, 0.06 eV lower) and at Γ (one valley, 0.09 eV lower). Valleys with a barrier of under 15 meV between them count as one.", "The highest power factor is sought among the dopings of 10¹⁷ to 10²¹ per cm³ that give the coefficient the carriers' own sign, and leave the Fermi level within 0.5 eV of the gap. At 600 and 900 K it is still rising at one of those limits.", "The remaining notes are on the crystal's structure and ground state.", "The crystal lies 19 meV per atom above another structure of this formula, one built by analogy with a form of Tb₂Ti₂O₇, in space group P2_1."], "on_the_method": {"known_error": "In our only tests with gaps over 1 eV in r²SCAN, on three oxides and TiCoSb, whose gaps reach 2.2 eV, it fell short of all 14 measured coefficients, typically by a third."}}, "run_times": {"this_property": ["r²SCAN+SOC single point with band energies, 3 runs (22 atoms, 4×4×4 k-mesh): from 17 s (bands at 13 k-points) to 40 s (bands at 68 k-points) on 16 vCPUs (AMD EPYC), summing to 87 s.", "BoltzTraP2, band interpolation and Boltzmann transport (22 atoms, 25 bands, 61 irreducible k-points): 10 s on 4 vCPUs (AMD EPYC).", "BoltzTraP2, band interpolation and search for valleys (22 atoms, 25 bands, 61 irreducible k-points): 3 s on 4 vCPUs (AMD EPYC).", "Together these used 24 vCPU-minutes."]}}